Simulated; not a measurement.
{"formula": "AgSbAsO6", "space_group": "C2/c", "property": "effective masses", "method": {"name": "r²SCAN without spin–orbit coupling or phonons, as the bare bands' conductivity masses, averaged over each edge's carriers at 300 K", "program": "The DFT code and BoltzTraP2 26.3.1", "known_error": "We have no test on magnets or on bands as narrow as its electrons', whose masses depend strongly on the functional, and whose real carriers often hop as small polarons."}, "notes": ["A carrier's mass is the harmonic mean over directions.", "The distance to the next band is the least at one k-point, among the states within 0.1 eV of the edge.", "The moments are held in their order, which a real crystal may have lost at 300 K. Another order, even of nearly the same energy, can halve or double a heavy mass.", "Coordinates of k are in the reciprocal axes of the conventional cell.", "The remaining notes are on the crystal's structure and ground state.", "r²SCAN can choose the wrong magnetic order, or give one to a crystal that really has none."], "caution": "Some of these results are doubtful; see the notes after them.", "structure": {"cell": {"a": 5.004, "b": 8.95, "c": 9.625, "beta": 92.28}, "sites": [["Ag", "4a", 0, 0, 0], ["Sb", "4e", 0, 0.3023, 0.25], ["As", "4e", 0, 0.6346, 0.25], ["O", "8f", 0.1413, 0.4793, 0.3564], ["O", "8f", 0.1788, 0.2282, 0.8565], ["O", "8f", 0.2055, 0.1496, 0.3625]], "relaxed_in": "r²SCAN", "starting_structure": "a calculated one from the Alexandria database"}, "values": {"electron_mass_mₑ": 3.0, "electron_masses_by_direction_mₑ": {"at 12° from the normal to the bc plane": 1.6, "along b": 3.8, "at 12° from c": 8.2}, "electron_density_of_states_mass_mₑ": 6.3, "effective_density_of_conduction_states_at_300_K_per_cm3": 3.9e+20, "conduction_bottom_at": "near k = (0.22, 0.35, 0.06)", "distance_to_the_next_conduction_band_of_its_spin_eV": 2.07, "hole_mass_mₑ": 1.5, "hole_masses_by_direction_mₑ": {"at 3° from [10−1]": 1.1, "along b": 1.5, "at 24° from the normal to the bc plane": 2.1}, "hole_density_of_states_mass_mₑ": 3.2, "effective_density_of_valence_states_at_300_K_per_cm3": 1.5e+20, "valence_top_at": "near k = (0.33, 1, 0.27)", "distance_to_the_next_valence_band_of_its_spin_eV": 0.39}, "ground_state": {"method": "r²SCAN", "program": "dft", "energy_above_hull_meV_per_atom": 33, "magnetic_order": "antiferromagnetic"}, "notes_on_the_results": {"notes": ["The conduction band comes within 0.02 eV of its bottom at a point near k = (0.22, 0.33, 0.04) too.", "HSE06 puts the conduction bottom near k = (0.25, 0.25, −0.25), so the electrons' masses may differ from these.", "The gap of these bands, 0.61 eV, is well under HSE06's, 1.94, so their edges may be other states than the real ones, or have other shapes.", "The remaining notes are on the crystal's structure and ground state.", "The crystal's relaxation began in space group P-31c with 18 atoms in the primitive cell, and didn't keep that symmetry.", "Against the structure on which the magnetic orders were first compared, the lowest one's relaxation strains the crystal by up to 2.6% and shifts atoms by up to 0.34 Å.", "Without a U, the gap in r²SCAN of a compound with moments on an open d shell can be several times too narrow."]}, "run_times": {"this_property": ["r²SCAN single point with band energies, 6 runs (18 atoms, 180 k-points, spin-polarised): from 23 s (bands at 2 k-points) to 66 s (bands at 320 k-points) on 16 vCPUs (AMD EPYC), summing to 4.8 min.", "BoltzTraP2, band interpolation and Boltzmann transport (18 atoms, 6 bands, 651 irreducible k-points): 10 s on 4 vCPUs (Intel Xeon).", "Together these used 77 vCPU-minutes."]}}